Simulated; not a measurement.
{"property": "capture of carriers at a defect's level", "host": "α-Al₂O₃", "formula": "Al2O3", "space_group": "R-3c", "defect": "Cl on a site of O next to N on a site of O", "symbol": "Cl_O–N_O", "level": "(+3/+2)", "method": "Every value is calculated by DFT, and not measured, in our plane-wave PAW DFT code. Each is under its method's name: the screened hybrid HSE06; DD-r²SCAN, which is r²SCAN with a share of 1/ε∞ = 0.322 of unscreened exact exchange; the middle-range hybrid HISS; or plain r²SCAN, whose gap is too narrow. The cell has 190 sites, on r²SCAN's lattice, with one mean-value k-point and smooth cutoffs centred on 510 eV (HSE06 and HISS) and 540 eV (DD-r²SCAN and r²SCAN). Each charge's start came from a search of many sites, shapes and spins in r²SCAN and HSE06, on an earlier build. HSE06 relaxed those starts. To find two states that a downhill path joins, one charge's structure is then given the other charge and relaxed. Each method relaxed both states at those spins, and followed each along the line through the minima, with closed shells kept unpolarised. Lower electronic states were searched for at both minima's structures, and not at the other points. The points take a looser SCF tolerance than the default, which moved a test's energy by under 0.2 meV. Where the carrier leaves its orbital on the defect, the difference of the two curves is extended as a straight line. Levels have Kumagai and Oba's correction (Phys. Rev. B 89, 195205), and count from that method's own band edges. The ions beyond the cell are added, as a second vibration that a point charge displaces, to the relaxation energies, Huang–Rhys factors, light, barriers and cross-sections. Cross-sections follow Alkauskas, Yan and Van de Walle (Phys. Rev. B 90, 075202), on each method's anharmonic curves. All take HSE06's electron–phonon coupling with the bands within 26 meV of the edge, uncorrected for the cell's charge, and a point charge's Sommerfeld factor at HSE06's harmonic mean mass. That analysis is by our own code. There is no spin–orbit coupling, dispersion term, vibrational entropy or narrowing of the gap by vibrations.", "lab_check": {"result": "This kind missed most of the marks that were set before it was compared with measurements. Only its levels passed. The figures are HSE06's, mostly for Si, Ge and GaN, and no gate oxide or silicon nitride was checked.", "levels": "Passed in HSE06 and DD-r²SCAN, and missed in the other two. 55 of 57 were found, and missed by 0.13 eV on average (10% of the gap), and by up to 0.67. DD-r²SCAN's missed by 0.13, HISS's by 0.18 and r²SCAN's by 0.28. Differences within a host missed by 0.14 eV, which is 90% of their mean size, though those over 0.2 eV had the right sign in 93% of pairs. The only three in oxides (Ga₂O₃ and ZnO) were all about 0.4 eV too shallow (34 to 71% of their depth). HSE06's gaps of GaN and AlN are 8% too narrow, and the other hybrids' 5 to 16% too wide. Oxides' gaps may be further off.", "relaxation_energies": "Missed. 20 were too large by 0.17 eV on average (53% of the measured mean), as an offset and not a factor, and the other hybrids' were larger still. In GaN about 0.07 eV of that comes from how the measured ones are defined. Changes within a host were good to 28%, and those over 0.1 eV had the right sign in 96% of pairs. Ten phonon energies were 37% too low, largely as they leave out the ions beyond the cell.", "light": "Missed. All 16 energies were too low, by 0.45 eV on average (17%; DD-r²SCAN's missed by 12% and HISS's by 11%) and by up to 1.3 in ZnO, though changes over 0.2 eV within a host all had the right sign. Ten widths in GaN were within 11% on average, but their order was unreliable.", "cross_sections": "Missed badly. 30 of 44 got a value. The 16 that release under three times their relaxation energy were off by a median factor of 10, and by up to 10⁵. The other 14 were off by a median factor of about 6,000, and by up to 10¹⁰ or more, nearly all too low, as were all 7 at attractive centres.", "barriers": "Missed. The cross-sections' own had a value for only 11, which missed by 0.02 eV on average, or as much as their size. Of the 16 classical barriers on the curves, 8 were under 0.1 eV, and the rest were 0.12 to 2.3 eV. So a high barrier or a small cross-section here doesn't show that the real capture is slow."}, "known_error": "A random sample, of 69 levels of 25 defects, was repeated in HSE06 in a cell about twice as large, at one k-point. In gaps over 2 eV the levels moved by 0.3% of the gap on average, the relaxation energies by 1.5% of their mean and the barriers by 5% of theirs. In narrower gaps those were 1.3%, 7% and 27%, the last mostly in a few cases. Cross-sections typically moved under twofold, but at worst by over 10⁵ (in Ge). By the later, fuller set of those repeats, about one in nine distances between the minima, and one in seven Huang–Rhys factors, moved by 10% or more. Searching 26 crossings in all coordinates changed their barriers by about 20% of their mean, and lowered 5 by over 0.1 eV. In a small cell, VASP's HSE06 repeated 172 sums of the two relaxation energies to 0.3% of their mean in the wider gaps, and to 0.5% in the narrower. In one more it ended in another electronic state, and was 55% higher. A barrier that rests on an extended curve is rough. Searching 61 defects again, with three times the random moves, found a lower state at 7 of their 183 stable charges (4%).", "definitions": "Q is the mass-weighted distance along the straight line from the higher charge's minimum (x = 0) to the lower's (x = 1). A charge's relaxation energy is its energy at the other's structure above its own minimum. Its phonon energy is from the cell's curvature along Q about that minimum, and its Huang–Rhys factor counts the phonons in its relaxation. A barrier on the curves is the least classical energy at which the two states meet, with the carrier at its band's edge. Tunnelling or a crossing off the line can make a real activation energy far lower, and a repulsive centre's field adds to it. Marcus's is (released − λ)²/4λ, for the mean relaxation energy λ, where the two are within twofold. A capture is inverted if it releases more than the final charge's relaxation energy. Light's energies are vertical ones, between the level and that band's edge. They're given where they lie in the gap and both charges keep the carrier on the defect, and don't show that it glows. A width is at half height, for a Gaussian. It takes one vibration along the line for all those in the cell, and so is narrower than they would give wherever soft and stiff ones both take part. A cross-section is for direct capture by many phonons alone, into one final structure, and is the coefficient over √(3kT/m), with the density-of-states mass. It leaves out capture through excited or hydrogen-like states, other vibrations, Auger capture and light, so a real one can be far larger. The carrier is taken to be in its band, though many oxides trap holes by themselves. A host's atom between the sites, with an empty site beside it, has sometimes just swung aside by about 1 Å, with its bonds whole. A small v is a vacancy.", "notes_with_values_in_HSE06_unless_they_name_another_method": ["Some of these results are doubtful; see the notes after them."], "band_gap_eV": {"HSE06": 8.11, "DD-r²SCAN": 10.15, "HISS": 9.45, "r²SCAN": 7.15}, "level_above_valence_band_eV": {"HSE06": 0.97, "DD-r²SCAN": 2.09, "HISS": 1.61, "r²SCAN": 0.18}, "distance_between_the_minima_u½Å": {"HSE06": 1.99, "DD-r²SCAN": 2.02, "HISS": 1.99, "r²SCAN": 1.98}, "longest_move_of_an_atom_Å": {"HSE06": 0.29, "DD-r²SCAN": 0.29, "HISS": 0.28, "r²SCAN": 0.31}, "part_of_each_relaxation_energy_from_ions_beyond_the_cell_eV": 0.39, "states": [{"charge": 3, "net_spin_μB": 1, "structure_in_HSE06": "One N lies 0.67 Å from a 4-fold site of O, with 1 O at 1.44 Å and 3 Al at 1.98 to 2.12 Å. One Cl lies on a 4-fold site of O, with 4 Al at 2.15 to 2.29 Å and 7 O at 2.61 to 2.77 Å. Those two atoms are 2.88 Å apart. Of the host's other atoms, these have drawn apart: O–Al from 1.97 to 2.84 Å.", "relaxation_is_a_rough_one_from_an_extended_curve_in": "r²SCAN", "relaxation_energy_eV": {"HSE06": 1.66, "DD-r²SCAN": 1.92, "HISS": 1.91, "r²SCAN": 1.35}, "phonon_energy_meV": {"HSE06": 56, "DD-r²SCAN": 58, "HISS": 59, "r²SCAN": 53}, "Huang_Rhys_factor": {"HSE06": 26.0, "DD-r²SCAN": 30.0, "HISS": 30.0, "r²SCAN": 22.0}}, {"charge": 2, "net_spin_μB": 0, "structure_in_HSE06": "One N lies 0.40 Å from a 4-fold site of O, with 1 O at 1.61 Å and 3 Al at 1.94 to 1.98 Å. One Cl lies on a 4-fold site of O, with 4 Al at 2.14 to 2.28 Å and 7 O at 2.65 to 2.76 Å. Those two atoms are 2.83 Å apart. Of the host's other atoms, these have drawn apart: O–Al from 1.97 to 2.87 Å.", "relaxation_energy_eV": {"HSE06": 1.83, "DD-r²SCAN": 1.95, "HISS": 1.94, "r²SCAN": 1.77}, "phonon_energy_meV": {"HSE06": 55, "DD-r²SCAN": 57, "HISS": 57, "r²SCAN": 53}, "Huang_Rhys_factor": {"HSE06": 30.0, "DD-r²SCAN": 31.0, "HISS": 31.0, "r²SCAN": 29.0}}], "electron_capture": {"reaction": "Cl_O–N_O(+3) + e⁻ → Cl_O–N_O(+2)", "centre": "attractive", "energy_released_eV": {"HSE06": 7.15, "DD-r²SCAN": 8.06, "HISS": 7.84, "r²SCAN": 6.97}, "barrier_on_the_curves_eV": {"HSE06": "over 2.5", "DD-r²SCAN": "over 2.5", "HISS": "over 2.5", "r²SCAN": "over 2.5"}, "Marcus's_barrier_eV": {"HSE06": "over 2.5", "DD-r²SCAN": "over 2.5", "HISS": "over 2.5", "r²SCAN": "over 2.5"}, "emitted_light_eV": {"HSE06": 5.32, "DD-r²SCAN": 6.11, "HISS": 5.9, "r²SCAN": 5.21}, "its_width_at_0_K_eV": {"HSE06": 0.82, "DD-r²SCAN": 0.85, "HISS": 0.85, "r²SCAN": 0.82}, "absorbed_light_that_frees_the_carrier_eV": {"DD-r²SCAN": 9.97}, "doubts_on_the_cross_section": "In HSE06 the capture releases over three times its relaxation energy, where one vibration gives far too little, and other routes usually take over. An attractive centre often captures much faster through its hydrogen-like states.", "direct_multiphonon_cross_section_at_300_K_cm²": {"HSE06": "under 1e-24", "DD-r²SCAN": "under 1e-24", "HISS": "under 1e-24", "r²SCAN": "under 1e-24"}, "in_HSE06": {"coupling_eV_per_u½Å": 0.028, "coupling_taken_at": "Cl_O–N_O(+2)", "Sommerfeld_factor_at_300_K": 30.0}}, "hole_capture": {"reaction": "Cl_O–N_O(+2) + h⁺ → Cl_O–N_O(+3)", "centre": "repulsive", "energy_released_eV": {"HSE06": 0.97, "DD-r²SCAN": 2.09, "HISS": 1.61, "r²SCAN": 0.18}, "barrier_on_the_curves_eV": {"HSE06": 0.09, "DD-r²SCAN": 0.0, "HISS": 0.01}, "Marcus's_barrier_eV": {"HSE06": 0.09, "DD-r²SCAN": 0.0, "HISS": 0.01, "r²SCAN": 0.31}, "emitted_light_eV": {"DD-r²SCAN": 0.18}, "absorbed_light_that_frees_the_carrier_eV": {"HSE06": 2.8, "DD-r²SCAN": 4.04, "HISS": 3.55, "r²SCAN": 1.94}, "doubts_on_the_cross_section": "A point charge overstates the repulsion of so heavy or weakly screened a carrier.", "direct_multiphonon_cross_section_at_300_K_cm²": {"HSE06": 2.9e-21, "DD-r²SCAN": 3.9e-20, "HISS": 2.7e-20, "r²SCAN": "under 1e-24"}, "its_range_among_the_hybrids_in_decades": 1.1, "in_HSE06": {"coupling_eV_per_u½Å": 0.029, "coupling_taken_at": "Cl_O–N_O(+3)", "Sommerfeld_factor_at_300_K": 5.9e-06, "coefficient_at_300_K_cm³_per_s": 2.3e-14, "cross_section_cm²": {"150 K": 5.5e-23, "450 K": 2.3e-20}, "its_activation_energy_near_300_K_eV": 0.14}}, "agreement_between_methods": {"the_level_lies": {"in the gap's lower half": "HSE06, DD-r²SCAN, HISS and r²SCAN"}, "the_lower_barrier_on_the_curves_is": {"the hole's": "HSE06, DD-r²SCAN, HISS and r²SCAN"}, "the_electron's_capture_is": {"inverted": "HSE06, DD-r²SCAN, HISS and r²SCAN"}, "the_hole's_capture_is": {"not inverted": "HSE06, HISS and r²SCAN", "inverted": "DD-r²SCAN"}, "range_of_λ_among_the_hybrids_as_percent_of_its_mean": 10}, "atoms_in_HSE06": {"orbital_that_takes_the_carrier": "By Löwdin's projections at x = 0.5 and one k-point, which can make like atoms differ, it has 64% on N1 (mostly p) and 10% on O2 (mostly p), and 1% on the half of the atoms that is furthest from the defect.", "bonds_and_near_distances_that_change_most_Å_from_+3_to_+2": ["Al4–N1 2.776 → 2.362", "O1–N1 1.437 → 1.609", "Al3–N1 2.122 → 1.972", "Al2–N1 2.084 → 1.981", "Al1–O4 1.876 → 1.959", "Al2–O3 2.057 → 2.136"], "columns": "atom | place at x = 0, in Å from the defect's middle | move to x = 1, in Å | moments at x = 0 and 1, in μB | Bader charges likewise", "nearest_atoms": ["N1 | 0.19 0.59 1.30 | 0.23 -0.02 -0.18 | 0.64 0.00 | -0.77 -1.35", "Cl1 | -0.19 -0.59 -1.30 | -0.03 -0.03 -0.06 | 0.02 0.00 | -0.92 -0.93", "O1 | -0.17 -0.24 2.42 | 0.02 0.01 -0.03 | 0.07 0.00 | -1.09 -1.21", "Al1 | -1.28 0.92 0.02 | 0.12 -0.01 0.03 | 0.02 0.00 | 2.57 2.57", "Al2 | 1.64 -0.61 2.19 | -0.01 0.03 -0.01 | 0.02 0.00 | 2.58 2.58", "Al3 | 1.41 2.26 1.76 | -0.07 -0.06 -0.02 | 0.02 0.00 | 2.58 2.57", "Al4 | 1.80 -0.79 -0.49 | -0.12 0.04 0.12 | 0.01 0.00 | 2.56 2.57", "Al5 | -1.13 -2.24 -2.37 | -0.01 -0.02 -0.01 | 0.00 0.00 | 2.58 2.57", "Al6 | -1.11 0.83 -2.84 | -0.01 0.00 0.01 | 0.00 0.00 | 2.58 2.58", "O2 | -0.09 2.23 2.99 | 0.00 0.04 0.04 | 0.09 0.00 | -1.66 -1.72", "O3 | 0.76 -1.84 0.79 | -0.02 -0.10 0.00 | 0.03 0.00 | -1.69 -1.71", "O4 | -2.50 0.77 -1.40 | 0.02 0.01 0.00 | 0.00 0.00 | -1.72 -1.72"]}, "curves_in_HSE06": {"columns": "x | Q in u½Å | the cell's energy in eV above its own minimum, of Cl_O–N_O(+3) | of Cl_O–N_O(+2). Brackets mark a point that the curve leaves out, as one charge's electrons are changing their state there or before it, and a dash one that wasn't obtained.", "points": ["-1.30 | -2.59 | 2.592 | 7.535", "-0.96 | -1.90 | 1.400 | 5.490", "-0.63 | -1.25 | 0.604 | 3.828", "-0.31 | -0.62 | 0.148 | 2.484", "0.00 | 0.00 | 0.000 | 1.435", "0.25 | 0.50 | 0.090 | 0.805", "0.50 | 0.99 | 0.349 | 0.357", "0.75 | 1.49 | 0.756 | 0.089", "1.00 | 1.99 | 1.267 | 0.000", "1.31 | 2.61 | (1.820) | 0.139", "1.65 | 3.28 | – | 0.601", "1.99 | 3.95 | – | 1.406", "2.34 | 4.65 | – | 2.614"]}, "host_crystal": {"primitive_cell_Å": ["-4.7596 0.0000 0.0000", "2.3798 -4.1219 0.0000", "-2.3798 1.3740 4.3321"], "supercell_matrix": [[-2, -3, -1], [0, 2, -1], [3, 0, -1]], "nearest_image_Å": 12.7, "means_over_directions_in_r²SCAN": {"optical_permittivity": 3.1, "static_permittivity": 10.1, "mean_longitudinal_optical_phonon_meV": 108}, "masses_of_one_band_and_valley_in_HSE06": {"electron": {"density_of_states": 0.38, "harmonic_mean": 0.38}, "hole": {"density_of_states": 2.1, "harmonic_mean": 0.9}}}, "notes_on_the_results": {"notes_with_values_in_HSE06_unless_they_name_another_method": ["Cl_O–N_O(+3) is never the lowest charge (a negative U), by at least 0.13 eV: +4 and +2 are equal at 0.76 eV from the valence band's edge.", "This Cl_O–N_O(+2) lies 0.34 eV above the lowest that was found at that charge, and so is metastable. The level between the two charges' lowest states is at 0.62 eV from the valence band's edge.", "In the search for starts this pair at +3 lay above its separated parts at every Fermi level, so there it isn't bound, and would last only while they can't move."]}, "run_times": ["HSE06 relaxation and search for lower electronic states in our DFT code, 4 runs (190 atoms): 20 to 31 s each on one H100.", "HSE06 in our DFT code: both charges' relaxations, the points of both curves, and the searches for lower electronic states (190 atoms): 136 s on one H100.", "HSE06 relaxation of the perfect supercell, and band edges in the primitive cell, in our DFT code (190 atoms): 22 s on one H200.", "HSE06 electron–phonon couplings with the band edges in our DFT code (190 atoms): 118 s on one H100.", "DD-r²SCAN in our DFT code: both charges' relaxations, the points of both curves, and the searches for lower electronic states (190 atoms): 222 s on one H100.", "DD-r²SCAN relaxation of the perfect supercell, and band edges in the primitive cell, in our DFT code (190 atoms): 14 s on one H200.", "HISS in our DFT code: both charges' relaxations, the points of both curves, and the searches for lower electronic states (190 atoms): 198 s on one H100.", "HISS relaxation of the perfect supercell, and band edges in the primitive cell, in our DFT code (190 atoms): 28 s on one H200.", "r²SCAN in our DFT code: both charges' relaxations, the points of both curves, and the searches for lower electronic states (190 atoms): 692 s on 32 vCPUs (Intel Xeon 6975P-C).", "r²SCAN relaxation of the perfect supercell, and band edges in the primitive cell, in our DFT code (190 atoms): 12 s on 32 vCPUs (AMD EPYC)."]}